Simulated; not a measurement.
{"formula": "MgCr5S8", "space_group": "I-4m2", "property": "electronic permittivity and Born charges", "method": {"name": "HSE06 perturbation theory, with the ions held, on the structure from r²SCAN, in its magnetic order", "program": "dft", "known_error": "In our tests of HSE06 on 15 magnetic insulators, beside four in which it gave no value or didn't finish, the electronic permittivity was typically 6% from the measured one, and no crystal's mean error was much over 10%, except in two compounds of Eu, whose values were 20 and 51% too high."}, "notes": ["The indices and the reflectance, at normal incidence, hold well below the gap and above the vibrations, and the polarisability is by Clausius and Mossotti's relation. A single permittivity is a mean over directions, and the single index and the reflectance follow from the mean electronic permittivity. The principal indices are listed lowest first, and the birefringence is their spread.", "Tensors have x along a and y in the plane of a and b, and a Born tensor is that of the atom at its site's listed position, with a row for each direction of the field. An element's sites are numbered in the structure's order.", "The structure's stability wasn't tested in HSE06.", "The remaining notes are on the crystal's structure and ground state.", "r²SCAN can choose the wrong magnetic order, or give one to a crystal that really has none."], "caution": "Some of these results are doubtful; see the notes after them.", "structure": {"cell": {"a": 7.321, "c": 9.638}, "sites": [["Mg", "2a", 0, 0, 0], ["Cr", "2c", 0, 0.5, 0.25], ["Cr", "8i", 0.2509, 0, 0.3752], ["S", "8i", 0.2178, 0, 0.6279], ["S", "8i", 0.2825, 0, 0.1286]], "relaxed_in": "r²SCAN", "starting_structure": "a calculated one from the Alexandria database"}, "values": {"electronic_permittivity": 7.68, "refractive_index": 2.77, "principal_refractive_indices": [2.756, 2.779, 2.779], "birefringence": 0.022, "reflectance_below_the_gap": 0.221, "electronic_polarisability_Å3_per_formula_unit": 42.6, "electronic_permittivity_tensor": [[7.72, 0, 0], [0, 7.72, 0], [0, 0, 7.6]], "born_charges_e": [{"site": "Mg", "mean": 2.31, "tensor": [[2.24, 0, 0], [0, 2.24, 0], [0, 0, 2.43]]}, {"site": "Cr1", "mean": 1.96, "tensor": [[1.69, 0, 0], [0, 1.69, 0], [0, 0, 2.48]]}, {"site": "Cr2", "mean": 2.27, "tensor": [[3.06, 0, -0.7], [0, 1.44, 0], [-1.0, 0, 2.32]]}, {"site": "S1", "mean": -1.6, "tensor": [[-1.57, 0, -0.13], [0, -1.34, 0], [0.05, 0, -1.88]]}, {"site": "S2", "mean": -1.74, "tensor": [[-1.7, 0, 0.06], [0, -1.86, 0], [0.05, 0, -1.66]]}]}, "ground_state": {"method": "r²SCAN", "program": "dft", "energy_above_hull_meV_per_atom": 19, "magnetic_order": "ferromagnetic"}, "notes_on_the_results": {"notes": ["Where the gap without exact exchange is narrow or closed, as it is here, HSE06's electronic permittivity can be far off.", "The remaining notes are on the crystal's structure and ground state.", "The crystal's relaxation began in space group F-43m with 14 atoms in the primitive cell, and didn't keep that symmetry.", "The gap depends on the magnetic order: on the k-points of the final runs in r²SCAN, an order with opposed spins at +7.7 meV per Cr has a gap about 0.4 eV wider than the given order's.", "Calculated moments can open a gap as narrow as this crystal's in one that is really a metal, as r²SCAN's do in TaSe₂, though a real gap may also be wider."]}, "run_times": {"this_property": ["HSE06 single point (14 atoms, 3×3×3 k-mesh, spin-polarised): 32 s on 16 vCPUs (AMD EPYC).", "HSE06 DFPT permittivity and Born charges with their ground state (14 atoms, 3×3×3 k-mesh, further k-points of its own for the field's response, spin-polarised): 3.7 min on 32 vCPUs (AMD EPYC).", "Together these used 2.1 vCPU-hours."]}}